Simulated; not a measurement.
{"formula": "LaInBi2", "space_group": "P4/mmm", "property": "plasma frequency and Fermi velocity", "method": {"name": "r²SCAN+rVV10", "program": "The DFT code and BoltzTraP2 26.3.1", "known_error": "In our tests on 28 metals, its plasma frequencies missed the measured ones by 13% in the median and were mostly too high, most of all in the magnets Fe and FeSn, at 1.7 and 2.6 times the measured."}, "notes": ["BoltzTraP2 interpolated the bands from 2744 irreducible k-points. The sums over the Fermi surface are at 300 K, without spin–orbit coupling. The plasma frequency is Drude's, unscreened. All electrons are taken to have one mean free path λ, which isn't calculated. Correlations that make electrons heavier are left out."], "values": {"plasma_frequency_eV": 6.63, "rms_fermi_velocity_1e5_m_per_s": 9.69, "resistivity_times_mean_free_path_1e-16_ohm_m2": 11.4, "lowest_plasma_frequency_eV": 5.22, "highest_plasma_frequency_eV": 7.23, "resistivity_times_mean_free_path_along_best_axis_1e-16_ohm_m2": 9.81, "resistivity_times_mean_free_path_along_worst_axis_1e-16_ohm_m2": 16.9}, "structure": {"cell": {"a": 5.07, "c": 4.601}, "sites": [["La", "1a", 0, 0, 0], ["In", "1c", 0.5, 0.5, 0], ["Bi", "2e", 0, 0.5, 0.5]], "relaxed_in": "r²SCAN+rVV10", "starting_structure": "a calculated one from the Alexandria database"}, "ground_state": {"method": "r²SCAN+rVV10", "program": "dft", "energy_above_hull_meV_per_atom": 30, "magnetic_order": "none"}, "notes_on_the_results": {"notes": ["The plasma frequency is 7.23 eV in the ab plane and 5.22 along c, with a root mean square of 6.63. On their own k-mesh, these sums have 0.53 states per eV and atom at the Fermi level.", "The resistivity times λ is 9.81 × 10⁻¹⁶ Ω m² in the ab plane and 16.9 along c, with a harmonic mean of 11.4.", "The remaining notes are on the crystal's structure and ground state.", "Another structure of this formula, one built by analogy with a form of LaGaBi₂, in space group P6/mmm, lies 22 meV per atom below the crystal."]}, "run_times": {"this_property": ["r²SCAN+rVV10 single point with band energies, 2 runs (4 atoms, 360 k-points): 9 s (bands at 75 k-points) and 12 s (bands at 165 k-points) on 4 vCPUs (AMD EPYC).", "r²SCAN+rVV10 single point with band energies, 7 runs (4 atoms, 360 k-points): from 5 s (bands at 320 k-points) to 14 s (bands at 2,744 k-points) on 16 vCPUs, summing to 58 s.", "BoltzTraP2, band interpolation and Boltzmann transport, 5 runs (4 atoms, 4 bands): from 9 s (75 irreducible k-points) to 71 s (2,744 irreducible k-points) on 4 vCPUs (AMD EPYC), summing to 1.9 min.", "Together these used 24 vCPU-minutes."]}}